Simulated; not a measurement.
{"formula": "VMn5Al4", "space_group": "P4/mmm", "property": "electric field gradients and quadrupole couplings", "method": {"name": "r²SCAN", "program": "dft", "known_error": "In our tests on 74 crystals, none a known magnet or with a U, 83 quadrupole couplings lay typically 10% from the measured ones, but small ones can be far off, and in four salts with nearly degenerate d orbitals Fe's Mössbauer splittings were mostly 1.6 to 3 times too large."}, "notes": ["The gradients are for atoms at rest. Vzz is the tensor's principal value of largest size. A coupling is the size of eQVzz/h, for the isotope's tabulated quadrupole moment Q (Stone, IAEA, INDC(NDS)-0833, 2021). A site's number counts its element's sites in the structure's order.", "The gradients are those of the magnetic state, whose order, uneven filling of the orbitals or slight distortion can give a site a gradient or an asymmetry that the structure's symmetry forbids. Where it makes a site's atoms differ, the largest is given. An NQR line leaves out the hyperfine field of that order, which would split it.", "The remaining notes are on the crystal's structure and ground state.", "r²SCAN can give a metal moments that are too large, or that the real one lacks, and can choose the wrong order.", "r²SCAN's large moments on Mn made several metals' volumes over 5% too large in our tests."], "caution": "Some of these results are doubtful; see the notes after them.", "structure": {"cell": {"a": 3.071, "c": 14.857}, "sites": [["V", "1a", 0, 0, 0], ["Mn", "1d", 0.5, 0.5, 0.5], ["Mn", "2h", 0.5, 0.5, 0.0958], ["Mn", "2h", 0.5, 0.5, 0.3001], ["Al", "2g", 0, 0, 0.198], ["Al", "2g", 0, 0, 0.4001]], "relaxed_in": "r²SCAN", "starting_structure": "a calculated one from the Alexandria database"}, "values": {"sites": {"V": {"Vzz_1e21_V_per_m2": 1.61, "asymmetry": 0.0, "isotope": "51V", "quadrupole_coupling_size_MHz": 2.02, "highest_NQR_line_MHz": 0.433}, "Mn1": {"Vzz_1e21_V_per_m2": -1.25, "asymmetry": 0.0, "isotope": "55Mn", "quadrupole_coupling_size_MHz": 10.0, "highest_NQR_line_MHz": 3.0}, "Mn2": {"Vzz_1e21_V_per_m2": -1.01, "asymmetry": 0.0, "isotope": "55Mn", "quadrupole_coupling_size_MHz": 8.03, "highest_NQR_line_MHz": 2.41}, "Mn3": {"Vzz_1e21_V_per_m2": -1.32, "asymmetry": 0.0, "isotope": "55Mn", "quadrupole_coupling_size_MHz": 10.6, "highest_NQR_line_MHz": 3.17}, "Al1": {"Vzz_1e21_V_per_m2": -0.69, "asymmetry": 0.0, "Vzz_axis": "along c (towards a neighbouring V)", "isotope": "27Al", "quadrupole_coupling_size_MHz": 2.45, "highest_NQR_line_MHz": 0.734}, "Al2": {"Vzz_1e21_V_per_m2": -0.04, "asymmetry": 0.0, "Vzz_axis": "along c", "isotope": "27Al", "quadrupole_coupling_size_MHz": 0.159, "highest_NQR_line_MHz": 0.048}}}, "ground_state": {"method": "r²SCAN", "program": "dft", "energy_above_hull_meV_per_atom": 51, "magnetic_order": "ferrimagnetic"}, "notes_on_the_results": {"notes": ["At Al2, a coarser mesh of k-points changes the gradient by 12%.", "By Löwdin's projections, Al1's p orbital along the axis of Vzz holds 0.95 electrons, and the two across it 0.87 each on average; Al2's p orbital along the axis of Vzz holds 0.85 electrons, and the two across it 0.86 each on average. These counts move charge from anions to cations, so they compare only between sites with like neighbours, and to about 0.03 electron. In our tests an imbalance of under 0.2 electron followed the gradient poorly.", "At V, Mn1, Mn2 and Mn3, a coarser mesh of k-points may change the gradient by up to a quarter, or by 0.04 × 10²¹ V/m² where it is small."]}, "run_times": {"this_property": ["r²SCAN single point with electric field gradients, 2 runs (10 atoms, spin-polarised): 31 s (1,350 k-points) and 48 s (2,888 k-points) on 16 vCPUs (AMD EPYC).", "r²SCAN single point (10 atoms, 676 k-points, spin-polarised): 21 s on 16 vCPUs (AMD EPYC).", "Together these used 27 vCPU-minutes."]}}